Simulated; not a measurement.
{"formula": "YCr2Mn10", "space_group": "Cmcm", "property": "magnetic ground state among collinear orders", "method": {"name": "r²SCAN", "program": "dft", "known_error": "On metals of V to Ni other than oxides and halides in our tests, it told rightly whether a magnet has a net moment or is an antiferromagnet in 82 of 96, made strong magnets' net moments 14% too large on average, and gave moments to 13 of 22 that have no magnetic order. Its competing phases and elements may have used any of our builds. Put on one zero, their energies agreed within 0.13 meV per atom in nine of ten, but about one magnetic run in fifty ended in another state."}, "notes": ["The moments are spins alone, and a site's is that within a sphere whose radius is about 0.4 of its atom's shortest bond.", "A label such as Mn1 counts that element's sites, in the structure's order.", "The polarisation is averaged over about 0.1 eV.", "Moments that are too large can reverse the polarisation's sign, as they do in iron.", "r²SCAN puts the magnetic metals Cr, Fe and Co too low in energy beside many of their compounds, so one that has been made can seem unstable, most of all where that element is among its competing phases.", "In our tests r²SCAN made most magnetic metals' net moments too large, a few by over half. A weak moment can be several times too large, and even a large one may not be real.", "r²SCAN's large moments on Mn made several metals' volumes over 5% too large in our tests."], "caution": "Some of these results are doubtful; see the notes after them.", "values": {"magnetic_order": "ferrimagnetic", "kind_of_order_is_decided_in_this_method": true, "net_moment_μB_per_formula_unit": 15.69, "magnetisation_T": 0.87, "site_moments_μB": {"Y": -0.08, "Cr": -3.09, "Mn1": 3.56, "Mn2": 3.61, "Mn3": 3.82, "Mn4": 3.79, "Mn5": -3.57}, "spin_polarisation_at_fermi_level_percent": 10, "list_of_orders": [{"order": "the ground state's order (spins opposed in all of the Mn1–Mn5 pairs at 2.54 Å, all of the Cr–Mn2 pairs at 2.58 Å and all of the Cr–Mn1 pairs at 2.60 Å)", "energy_meV_per_magnetic_atom": 0}, {"order": "spins opposed in all of the Mn1–Mn5 pairs at 2.54 Å, half of the Cr–Mn2 pairs at 2.58 Å and all of the Cr–Mn1 pairs at 2.60 Å", "energy_meV_per_magnetic_atom": 55}, {"order": "spins opposed in half of the Mn1–Mn5 pairs at 2.54 Å, all of the Cr–Mn2 pairs at 2.58 Å and all of the Cr–Mn1 pairs at 2.60 Å", "energy_meV_per_magnetic_atom": 65}, {"order": "Cr opposed to Mn (spins opposed in none of the Mn1–Mn5 pairs at 2.54 Å, all of the Cr–Mn2 pairs at 2.58 Å and all of the Cr–Mn1 pairs at 2.60 Å)", "energy_meV_per_magnetic_atom": 97}]}, "structure": {"cell": {"a": 8.922, "b": 10.347, "c": 9.093}, "sites": [["Y", "4c", 0, 0.1205, 0.25], ["Cr", "8d", 0.25, 0.25, 0], ["Mn", "8e", 0.2262, 0, 0], ["Mn", "8f", 0, 0.163, 0.6023], ["Mn", "8f", 0, 0.385, 0.0807], ["Mn", "8g", 0.1519, 0.6381, 0.25], ["Mn", "8g", 0.2444, 0.3925, 0.25]], "relaxed_in": "r²SCAN", "starting_structure": "a calculated one from the Alexandria database"}, "ground_state": {"method": "r²SCAN", "program": "dft", "energy_above_hull_meV_per_atom": 82}, "notes_on_the_results": {"notes": ["By their coarse meshes of k-points, the list's energies can be several meV off.", "Spins are opposed in all of the Mn1–Mn5 pairs at 2.54 Å and in all of the Cr–Mn2 pairs at 2.58 Å.", "This is the lowest state found from 95 collinear starts. The list's distances and energies, per Cr or Mn atom, are from rougher runs with fewer k-points, on the structure relaxed from parallel spins. Some spins of a parallel start turned over by themselves, so there is no relaxed parallel state to compare with. The list leaves out further states, from +68 up.", "By our own fit to the orders' energies, the couplings compete. So a non-collinear order, which this search leaves out, is likely to be lower."]}}